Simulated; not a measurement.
{"formula": "Li2CuI3", "space_group": "Cc", "property": "orbital make-up of the electronic states", "method": {"name": "r²SCAN+rVV10, with Löwdin's projections of the states", "program": "our DFT code", "known_error": "In our tests on 61 crystals, our DFT code and VASP agreed within 0.05 eV on a centre and 1 point on a share nine times in ten, but another choice of orbitals often changes a share by 10 to 60% of itself, and typically moves a centre by 0.1 eV, or by 0.3 for an early metal's d and 0.7 for a metal's p."}, "notes": ["Our DFT code projects the states on free atoms' orbitals, made orthogonal by Löwdin's method, and our own script averages over energy, so counts and shares are approximate.", "A shell's centre is the mean energy of the middle 80% of its filled states, over all its element's atoms, and its marks are the means around their 10% and 90% points. Its count includes its share of the bonds, so a formally empty shell has one too.", "Energies are from the valence-band top, and states are counted down to −12 eV, or −17 for I 5p. A shell may have gaps between its marks, so its centre is a mean and needn't be a level. Weight in a distant band can pull a mark far out, and the centre too.", "The shares of the highest filled and the lowest empty state are means over any states that are degenerate with them. Those within 0.3 eV can differ, since a flatter band nearby can outweigh that state.", "These states are calculated without spin–orbit coupling, which would split I 5p.", "The remaining notes are on the crystal's structure and ground state.", "r²SCAN binds monovalent Cu in halides too weakly against divalent Cu and the metal, by 0.3 to 0.5 eV for each Cu atom in our tests against measurement. So it makes the real CuCl, CuBr and CuI unstable, and halides with less Cu too stable.", "r²SCAN+rVV10 puts Cu's and Ag's filled d levels too high, so such a compound's gap is typically 1 to 2 eV too narrow, and can close."], "caution": "Some of these results are doubtful; see the notes after them.", "values": {"filled_shells": {"Cu 3d": {"electrons_per_atom": 9.9, "centre_eV": -0.93, "lower_mark_eV": -2.8, "upper_mark_eV": -0.3}, "I 5p": {"electrons_per_atom": 5.6, "centre_eV": -2.86, "lower_mark_eV": -4.0, "upper_mark_eV": -1.2}}, "shares_within_0.3_eV_of_the_valence_band_top_percent": {"Cu 3d": 66, "I 5p": 32, "the rest": 2}, "shares_within_0.3_eV_of_the_conduction_band_bottom_percent": {"I 5p": 6, "the rest": 94}, "shares_of_the_highest_filled_state_percent": {"Cu 3d": 60, "I 5p": 38, "the rest": 2}, "shares_of_the_lowest_empty_state_percent": {"I 5p": 3, "the rest": 97}}, "structure": {"cell": {"a": 7.605, "b": 13.235, "c": 7.581, "beta": 109.1}, "sites": [["Li", "4a", 0, 0.084, 0], ["Li", "4a", 0.0004, 0.2533, 0.5006], ["Cu", "4a", 0.0008, 0.4197, 0.0006], ["I", "4a", 0.3644, 0.4158, 0.119], ["I", "4a", 0.3795, 0.2428, 0.62], ["I", "4a", 0.3826, 0.0767, 0.1362]], "relaxed_in": "r²SCAN+rVV10", "starting_structure": "a calculated one from the Alexandria database"}, "ground_state": {"method": "r²SCAN+rVV10", "program": "our DFT code", "energy_above_hull_meV_per_atom": 24, "magnetic_order": "none"}, "notes_on_the_results": {"notes": ["The rest of the states lies in shells that aren't named, such as most elements' outer s, or in no orbital, as between the atoms. At the conduction-band bottom it is so large that the named shells are a poor description. Most metals' empty p shells aren't projected on, so their neighbours' counts and shares take in part of that weight."]}, "run_times": {"this_property": ["Our DFT code, r²SCAN+rVV10 single point with density of states (12 atoms, 4×4×4 k-mesh, 648-point k-mesh for the density of states): 1.8 min on 16 vCPUs (Intel Xeon)."]}}